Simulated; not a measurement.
{"formula": "Hf7ZrO16", "space_group": "P-1", "property": "surface energy and band edges", "of": {"face": "(1 0 0)", "termination": "2 O, with 2 O at 0.15 Å and HfZrO2 at 0.29 Å beneath it as cut"}, "method": {"name": "r²SCAN on a slab", "program": "dft", "known_error": "In our r²SCAN tests on ten faces, ionisation energies were 0.8 eV too low on average and up to 1.7 (MgO and ZnO), and seven faces' affinities 0.4 eV off on average and up to 1.2; the surface energy is untested."}, "notes": ["The band edges are the crystal's own, and leave out the face's states in the gap.", "The cut breaks 10.6 Hf–O (2.04 to 2.25 Å) and 5.3 Zr–O (2.05 to 2.26 Å) bonds per nm², for the two new faces together.", "The slab is bare and stoichiometric. A learned potential (PET-OMat) chose its cut and starting positions, from which r²SCAN relaxed it, with its middle held. A reconstruction may have been missed.", "The values leave out spin–orbit coupling.", "The remaining notes are on the crystal's structure and ground state.", "The gap in r²SCAN is typically 20 to 30% too narrow, by our tests."], "structure": {"cell": {"a": 8.501, "b": 8.502, "c": 9.49, "alpha": 110.88, "beta": 108.04, "gamma": 104.81}, "sites": [["Hf", "2i", 0.1248, 0.1172, 0.284], ["Hf", "2i", 0.1249, 0.6171, 0.784], ["Hf", "2i", 0.1667, 0.4087, 0.0337], ["Hf", "2i", 0.166, 0.9085, 0.5341], ["Hf", "2i", 0.3331, 0.091, 0.9659], ["Hf", "2i", 0.3327, 0.59, 0.4655], ["Hf", "2i", 0.375, 0.3833, 0.7161], ["Zr", "2i", 0.3758, 0.8832, 0.2169], ["O", "2i", 0.0886, 0.1317, 0.887], ["O", "2i", 0.0887, 0.6315, 0.387], ["O", "2i", 0.1094, 0.6458, 0.0139], ["O", "2i", 0.1103, 0.1475, 0.5154], ["O", "2i", 0.1317, 0.345, 0.2349], ["O", "2i", 0.1318, 0.8452, 0.7348], ["O", "2i", 0.2442, 0.9525, 0.3635], ["O", "2i", 0.2447, 0.4518, 0.8629], ["O", "2i", 0.2551, 0.0494, 0.1371], ["O", "2i", 0.2552, 0.5479, 0.637], ["O", "2i", 0.3667, 0.1546, 0.7648], ["O", "2i", 0.3678, 0.6529, 0.2649], ["O", "2i", 0.3896, 0.3528, 0.4847], ["O", "2i", 0.3895, 0.8528, 0.9837], ["O", "2i", 0.4098, 0.8668, 0.612], ["O", "2i", 0.4113, 0.368, 0.1122]], "relaxed_in": "r²SCAN", "starting_structure": "an ordered model of a disordered alloy, made by putting other elements into a structure from the Materials Project or the Crystallography Open Database and relaxing it with the learned potential PET-OMat", "slab": {"atoms": 144, "thickness_A": 22.1, "surface_cell": {"a": 8.5, "b": 9.49, "gamma": 110.9}}}, "values": {"surface_energy_J_per_m2": 1.69, "ionisation_energy_eV": 6.27, "electron_affinity_eV": 1.78, "gap_at_face_eV": 4.35, "empty_surface_states_below_conduction_bottom_eV": 0.15, "tensile_surface_stress_averaged_over_directions_N_per_m": -0.1, "outer_atoms_move_out_from_slab_middle_A": {"O": 0.02}}, "ground_state": {"method": "r²SCAN", "program": "dft", "energy_above_hull_meV_per_atom": 0, "magnetic_order": "none"}, "notes_on_the_results": {"notes": ["A calculation of the band edges in HSE06 failed.", "Another cut of this face gives 1.71 J/m²."]}, "run_times": {"this_property": ["The learned potential PET-OMat, first guess at the structure, which DFT may not use (48 atoms): 8 s on 4 vCPUs (Intel Xeon).", "The learned potential PET-OMat, screening and relaxations of candidate slabs, 4 runs: from 1.8 min (at most 128 atoms, 1 face) to 7.6 min (at most 200 atoms, 7 faces) on 16 vCPUs (AMD EPYC), summing to 18 min.", "r²SCAN relaxation in a fixed cell, 9 runs (4 k-points, cell with vacuum): from 93 s (96 atoms, 8 steps) to 11 min (288 atoms, 6 steps) on 16 vCPUs (AMD EPYC), summing to 31 min.", "r²SCAN relaxation in a fixed cell (96 atoms, 4 k-points, cell with vacuum, 7 steps): 5 s on one H100 GPU.", "r²SCAN single point, 17 runs: from 25 s (48 atoms, 32 k-points) to 7.2 min (144 atoms, 9 k-points, cell with vacuum) on 16 vCPUs, summing to 36 min.", "r²SCAN single point, 2 runs (48 atoms, 36 k-points): 47 to 67 s each on 4 vCPUs.", "r²SCAN single point with band energies, 7 runs: from 13 s (48 atoms, 12 k-points, bands at 1 k-point) to 16 min (288 atoms, 4 k-points, bands at 14 k-points, cell with vacuum) on 16 vCPUs (AMD EPYC), summing to 38 min.", "HSE06 single point with band energies (48 atoms, 12 k-points, bands at 3 k-points): 66 s on 32 vCPUs (AMD EPYC).", "HSE06 single point, 2 runs (96 atoms, 4 k-points, cell with vacuum): 58 to 59 min each on 32 vCPUs (AMD EPYC).", "HSE06 single point, unfinished, 2 runs (96 atoms, 4 k-points, cell with vacuum): 5.4 h each on 32 vCPUs (AMD EPYC).", "Together these used 439 vCPU-hours and 5 s of an H100.", "These runs were for 5 cuts of its faces together."]}}